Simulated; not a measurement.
{"material": "amorphous Si₅₁Ca₄₉ oxynitride with 26% N", "nominal_atomic_percent": {"Ca": 20.97, "N": 14.87, "O": 42.33, "Si": 21.83}, "how_its_cells_were_made": "The learned potential PET-MAD-S 1.6 cooled 6 melts of about 101 atoms (starting temperature 3800 to 4200 K) at 83 to 93 K/ps, with its pressure corrected to DFT's, to 45% of their starting temperature, and then to 300 K in a few ps. VASP, in r²SCAN+rVV10 without spin, then relaxed each glass's atoms and volume at 0 K. Springs kept the hot anions from pairing. So fast a quench leaves more disorder than a real glass has, and the composition may really crystallise or unmix.", "cell": "Number 3 of 6. One cell's values scatter about the glass's.", "atoms_in_the_cell": {"Ca": 20, "N": 14, "O": 41, "Si": 21}, "structure": {"method": "A learned potential's quench, last relaxed in r²SCAN+rVV10 by our DFT code.", "cubic_cell_side_angstrom": 10.835, "positions_angstrom": {"Ca": [[8.97, 7.69, 4.83], [2.95, 0.32, 8.0], [7.42, 0.27, 4.14], [1.54, 6.87, 8.95], [9.64, 8.01, 0.5], [5.89, 4.89, 4.55], [2.89, 7.38, 4.79], [7.68, 5.15, 9.79], [2.94, 8.51, 0.99], [0.62, 9.45, 6.06], [7.87, 9.32, 8.05], [6.37, 7.17, 2.13], [5.23, 3.6, 8.12], [10.22, 3.24, 3.47], [7.26, 2.86, 2.07], [5.73, 7.02, 7.37], [2.21, 1.05, 1.45], [2.35, 4.99, 1.4], [0.62, 3.01, 6.81], [8.46, 0.21, 0.47]], "N": [[2.49, 4.39, 8.13], [9.85, 6.63, 2.59], [1.41, 2.0, 9.0], [3.59, 4.05, 3.43], [7.49, 0.85, 8.88], [6.06, 2.76, 10.33], [5.47, 10.74, 10.64], [3.42, 1.24, 4.08], [4.57, 2.1, 1.67], [5.19, 7.78, 0.27], [4.13, 10.22, 2.21], [1.44, 0.8, 6.27], [7.71, 3.6, 7.68], [9.28, 4.08, 1.23]], "O": [[10.14, 6.74, 9.39], [2.3, 10.54, 10.5], [3.23, 3.33, 10.56], [4.84, 1.41, 8.33], [4.91, 4.92, 0.86], [7.81, 6.85, 8.3], [1.59, 9.24, 8.27], [5.4, 5.64, 9.24], [1.37, 2.85, 4.6], [6.75, 0.57, 2.03], [9.8, 5.38, 7.23], [5.89, 2.61, 3.97], [5.18, 7.3, 4.4], [2.73, 9.52, 4.57], [5.31, 10.07, 4.69], [7.98, 6.42, 0.74], [0.53, 7.43, 4.68], [0.85, 0.61, 3.44], [7.63, 9.11, 10.51], [3.05, 6.35, 10.57], [9.96, 2.1, 10.52], [1.93, 7.08, 2.48], [0.79, 4.28, 10.33], [3.13, 6.93, 7.13], [10.07, 10.05, 1.77], [9.62, 10.07, 4.5], [10.58, 10.61, 9.59], [9.73, 8.12, 7.07], [7.21, 8.72, 3.5], [7.67, 5.56, 5.7], [0.94, 8.37, 10.67], [7.46, 5.09, 2.86], [9.46, 3.46, 5.55], [2.2, 5.11, 5.6], [4.67, 4.95, 6.47], [0.87, 2.88, 1.6], [9.12, 1.33, 2.98], [0.97, 5.01, 3.42], [5.73, 8.92, 8.65], [9.81, 1.75, 7.95], [6.94, 8.58, 6.06]], "Si": [[5.24, 0.4, 1.43], [3.16, 5.33, 6.93], [5.91, 1.18, 9.53], [2.01, 3.5, 9.44], [6.12, 8.61, 4.69], [4.75, 3.29, 0.4], [0.54, 6.66, 3.26], [1.15, 9.67, 9.76], [8.61, 4.5, 6.45], [10.76, 1.37, 9.26], [4.66, 6.26, 10.54], [10.14, 0.01, 3.17], [10.62, 3.39, 0.52], [4.36, 2.52, 3.38], [2.17, 4.23, 4.25], [1.8, 1.2, 4.74], [8.74, 5.55, 1.9], [3.88, 10.4, 3.87], [5.99, 9.05, 10.24], [8.22, 2.11, 8.15], [9.39, 6.82, 7.98]]}}, "density": {"method": "The volume that VASP's r²SCAN+rVV10 gave after the learned potential's quench.", "known_error": "It was 4% from the measured density (root mean square) in 45 oxide glasses and dense films.", "g_per_cm3": 2.93}, "thermal_conductivity": {"method": "Calculated by the harmonic theory of Allen and Feldman, in r²SCAN+rVV10 without spin, by our plane-wave PAW DFT code. That relaxed the cell's atoms again at its volume, to 0.003 eV/Å, and found its force constants by perturbation theory, at 500 eV and Γ. They were interpolated to 4×4×4 wavevectors, with the long-ranged forces of the Born charges. A mode's diffusivity sums its couplings to the others by the heat flux, and we gave that sum's delta function a Gaussian's standard deviation of 1.3 meV, which is four spacings of the lower half of the modes. The modes have Bose–Einstein statistics, and the structure is frozen at every temperature. Anharmonicity, the long free paths of sound waves, any electrons' heat and a film's interfaces are left out.", "known_error": "It usually reads low, and it failed its check on films. For about 55 bulk oxide glasses at room temperature, it gave a median 0.8 of the measured value, and 0.65 to 1.1 for eight in ten. About a quarter of those were measured as diffusivities, which we multiplied by our own heat capacities. For 19 oxide and nitride films the median was 0.8 too, but that range was 0.5 to 1.6, and it predicted the changes between one laboratory's films no better than assuming none. In–Zn and In–Ga–Zn oxides read 0.45 to 0.75, and no oxide of Hf or Zr could be checked. Other temperatures are nearly unchecked, and the cold values can be much lower still, as Si₃N₄'s was at 100 K.", "at_300_k_w_per_m_k": 0.854, "along_x_y_and_z_at_300_k_w_per_m_k": [0.874, 0.864, 0.826], "by_temperature_w_per_m_k": {"100 K": 0.447, "150 K": 0.618, "200 K": 0.728, "250 K": 0.802, "300 K": 0.854, "400 K": 0.922, "500 K": 0.962, "600 K": 0.987}}, "dielectric_response": {"method": "Perturbation theory in r²SCAN+rVV10 by our DFT code, on a shifted 2×2×2 mesh, with the ions' part from the harmonic modes at Γ. One soft mode can dominate that part in a cell.", "known_error": "These weren't themselves checked against measurements. In 356 oxide cells both constants were a median 2% above those of a method in VASP, whose static constant erred by about 25% against measured oxides. That one was 1.6 to 1.8 times too high for five of nine films with much La or Zr, and only 0.4 to 0.6 of the four highest measured constants, those of Nb₂O₅, SrTa₂O₆, LaLuO₃ and a bismuth borate.", "electronic_dielectric_constant": 3.09, "static_dielectric_constant": 9.03, "mean_born_charges_e": {"Ca": 2.37, "N": -2.22, "O": -1.92, "Si": 2.98}}, "run_times": ["r²SCAN+rVV10 relaxation, perturbation theory with a field and Allen–Feldman sums in our DFT code (96 atoms): 376 s on 16 vCPUs (AMD EPYC)."]}